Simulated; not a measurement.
{"formula": "C32H28F6N8O4Zn", "space_group": "P-1", "property": "point defect", "of": {"defect": "C vacancy", "site": ["C", "2i", 0.4676, 0.5081, 0.1774]}, "method": {"name": "r²SCAN+rVV10 supercell at one k-point, searched from several starting structures in PBEsol, corrected for its size, and set against HSE06's band edges", "program": "VASP 6.6.1, with our DFT code for the band edges and the permittivity, and pydefect 0.10.1 for the correction"}, "notes": ["Only the nearest neighbours are listed, so longer bonds may be left out.", "The remaining notes are on the crystal's structure and ground state.", "The gap in r²SCAN+rVV10 is typically 20 to 30% too narrow, by our tests."], "caution": "Some of these results are doubtful; see the notes after them.", "structure": {"cell": {"a": 8.549, "b": 9.189, "c": 11.257, "alpha": 83.12, "beta": 69.02, "gamma": 68.01}, "sites": [["Zn", "1a", 0, 0, 0], ["C", "2i", 0.0108, 0.3094, 0.3957], ["C", "2i", 0.018, 0.184, 0.2063], ["C", "2i", 0.0958, 0.6302, 0.0623], ["C", "2i", 0.1036, 0.9067, 0.608], ["C", "2i", 0.1063, 0.9844, 0.703], ["C", "2i", 0.1611, 0.5715, 0.5238], ["C", "2i", 0.2204, 0.5133, 0.103], ["C", "2i", 0.2278, 0.5923, 0.3933], ["C", "2i", 0.2574, 0.4424, 0.58], ["C", "2i", 0.2694, 0.7339, 0.0894], ["C", "2i", 0.3583, 0.0917, 0.8795], ["C", "2i", 0.3898, 0.4853, 0.3182], ["C", "2i", 0.4188, 0.3354, 0.5053], ["C", "2i", 0.4676, 0.5081, 0.1774], ["C", "2i", 0.4843, 0.3565, 0.3749], ["C", "2i", 0.4674, 0.9915, 0.2329], ["O", "2i", 0.2606, 0.0107, 0.9149], ["O", "2i", 0.3383, 0.2202, 0.9177], ["N", "2i", 0.0232, 0.8004, 0.6673], ["N", "2i", 0.0306, 0.9262, 0.8184], ["N", "2i", 0.1283, 0.7673, 0.0537], ["N", "2i", 0.3292, 0.5814, 0.12], ["H", "2i", -0.0159, 0.6263, 0.0408], ["H", "2i", 0.0897, 0.3663, 0.3213], ["H", "2i", 0.0926, 0.2423, 0.4532], ["H", "2i", 0.0885, 0.2484, 0.1352], ["H", "2i", 0.1535, 0.914, 0.5058], ["H", "2i", 0.1597, 0.0755, 0.6963], ["H", "2i", 0.1518, 0.6929, 0.35], ["H", "2i", 0.2058, 0.4259, 0.682], ["H", "2i", 0.2498, 0.3889, 0.1131], ["H", "2i", 0.3329, 0.814, 0.0929], ["H", "2i", 0.3913, 0.7288, 0.6836], ["H", "2i", 0.444, 0.6053, 0.8694], ["H", "2i", 0.4936, 0.2346, 0.5482], ["H", "2i", 0.4539, 0.4159, 0.8416], ["F", "2i", 0.3475, 0.9185, 0.2678], ["F", "2i", 0.3829, 0.1398, 0.2031], ["F", "2i", 0.4954, 0.999, 0.662]], "relaxed_in": "r²SCAN+rVV10", "starting_structure": "a measured one from the Crystallography Open Database"}, "values": {"stable_charges": null, "transition_levels": null, "formation_energy_with_fermi_level_at_valence_band_top_eV": null, "formation_energy_with_fermi_level_in_mid_gap_eV": null}, "ground_state": {"method": "r²SCAN+rVV10", "program": "our DFT code", "energy_above_hull_meV_per_atom": 280, "magnetic_order": "none"}, "notes_on_the_results": {"notes": ["Charges from +2 to −2 were calculated, in a supercell of 79 atoms whose images lie 8.5 Å apart. There, at one mean-value k-point, away from Γ, VASP relaxed 16 defect structures with PBEsol, and then, with r²SCAN+rVV10, the best at each charge that the defect held. A relaxation stops, often at its first step in the second functional, once it is predicted to gain under 4 meV more in the first or 8 meV in the second, and that gain is counted. One that runs out of steps may have up to 50 meV left. The size correction (after Kumagai and Oba) uses a static permittivity of 3.3 to 3.6 by axis. Of three sites it is on the one that is lowest at a charge of 0, by 2.19 and 2.77 eV in PBEsol. Its other charges were started only there, and on another site its levels may differ. Of the 16 sites that C has, only three were calculated.", "The band edges are HSE06's, by our DFT code, 5.3 eV apart. Aligned by the mean electrostatic potential, HSE06's valence-band top lies 0.45 eV below r²SCAN+rVV10's, and its conduction-band bottom 0.44 eV above r²SCAN+rVV10's, whose gap is 4.39 eV with the supercell's settings. Unless it is said below, a deep level stays put while those edges move, so its depth changes by that edge's shift.", "The defect's levels aren't settled, since at a charge of +2 a run didn't finish or didn't settle, and at a charge of −1 and −2 the whole cell rearranged. Started from the same rearrangement, the perfect supercell gains nothing that matters in PBEsol, so the rearrangement is the defect's own, and reaches too far for this cell.", "The study goes on without counting those runs of the defect, so none of the numbers below is settled. That leaves no calculated state at a charge of +2, −1 and −2, though one there may be stable. It may lie far lower, so any formation energy below may be far too high, and any charge beyond those that were calculated is a guess. The states that are counted give no level in the gap.", "At a charge of 0, one H atom nearby moves 1.3 Å, into the empty site, and then has 1 N at 1.02 Å, while 2 other H atoms move 0.8 to 1.0 Å, and 4 atoms have between them formed 1 H–N bond of 1.02 Å and 1 C–H bond of 1.09 Å.", "Formation energy, not settled: 0.05 eV with the Fermi level in mid-gap (0.05 eV at the valence-band top and 0.05 eV at the conduction-band bottom), with a chemical potential, counted from the element at 0 K, of 0.00 eV for C, in equilibrium with elemental C and solid C₃H₆N₆. By these energies the crystal can't form from F₂, H₂, N₂ and O₂ at 1000 K and 1 bar (−1.09 eV for F, −0.71 eV for H, −1.03 eV for N and −1.10 eV for O), so, of the growths that its competing phases allow, the one that needs the least of those gases is taken, whether or not it is the best. These energies put the crystal 280 meV per atom above its competing phases of other formulas, so it is taken as level with them, which narrows the chemical potentials' range or fixes them.", "At a charge of +2, 0, −1 and −2 at least one starting structure didn't settle, or rearranged the whole cell, and is left out.", "These further numbers aren't settled. A state at a charge of −2 isn't counted, since the whole cell rearranged. If it is counted, then by r²SCAN+rVV10's own states, at 0 and −2, the uncounted state at a charge of −2 misses being stable by 1.72 eV."], "on_the_method": {"known_error": "This sort of defect wasn't checked systematically, but donors' levels deeper than 0.1 eV were 0.4 eV from measured ones on average, and anion vacancies' 0.6 eV; formation energies were 0.5 eV off for Schottky and Frenkel pairs, nearly all in halides, and a like calculation of neutral oxygen vacancies was 0.8 eV off."}}, "run_times": {"this_property": ["Our DFT code, r²SCAN single point, 2 runs (79 atoms): 7 s (18 k-points) and 25 s (60 k-points) on 16 vCPUs (AMD EPYC).", "Our DFT code, r²SCAN single point with band energies, 4 runs (79 atoms): from 15 s (18 k-points, bands at 15 k-points) to 44 s (36 k-points, bands at 4 k-points) on 16 vCPUs, summing to 2.2 min.", "Our DFT code, HSE06 single point with band energies (79 atoms, 12 k-points, bands at 2 k-points): 5.1 min on 32 vCPUs (Intel Xeon).", "Our DFT code, r²SCAN DFPT Γ-point phonons, permittivity and Born charges with their ground state (79 atoms, 18 k-points, further k-points of its own for the field's response): 3.1 min on 16 vCPUs (AMD EPYC).", "pydefect, finite-size charge corrections, 12 runs: 2 to 3 s each on 4 vCPUs (AMD EPYC), summing to 27 s.", "Its runs, timed or not, include those on the perfect crystal, and any on an element, but not those behind its hull of competing phases."]}}